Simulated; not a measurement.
{"formula": "Cs2Mg(SeO4)2·6H2O", "space_group": "P2_1/c", "property": "band gap under pressure", "method": {"name": "r²SCAN, from cells of slightly less and more volume with the shape and atoms relaxed, at 0 K", "program": "dft", "known_error": "In our tests of r²SCAN on nine mostly stiff crystals without moments, the gap's dE/d ln V was on average 1.0 eV from the measured one and its dE/dP 7 meV per GPa, though a soft crystal's error per GPa can be many times that."}, "notes": ["The remaining notes are on the crystal's structure and ground state.", "The gap in r²SCAN is typically 20 to 30% too narrow, by our tests."], "structure": {"cell": {"a": 6.473, "b": 12.997, "c": 9.483, "beta": 106.05}, "sites": [["Cs", "4e", 0.3477, 0.1487, 0.6332], ["Mg", "2a", 0, 0, 0], ["H", "4e", 0.0108, 0.6799, 0.6488], ["H", "4e", 0.0742, 0.5939, 0.7678], ["H", "4e", 0.0908, 0.1276, 0.2326], ["H", "4e", 0.3134, 0.0942, 0.2055], ["H", "4e", 0.3333, 0.5582, 0.4017], ["H", "4e", 0.3142, 0.6351, 0.5221], ["Se", "4e", 0.2597, 0.6447, 0.1013], ["O", "4e", 0.0068, 0.1062, 0.8347], ["O", "4e", 0.0404, 0.6859, 0.1413], ["O", "4e", 0.16, 0.1061, 0.1578], ["O", "4e", 0.1974, 0.5728, 0.9531], ["O", "4e", 0.2853, 0.5632, 0.4908], ["O", "4e", 0.4068, 0.5749, 0.2384], ["O", "4e", 0.4051, 0.7439, 0.0784]], "relaxed_in": "r²SCAN", "starting_structure": "a measured one from the Crystallography Open Database"}, "values": {"gap_slope_with_pressure_meV_per_GPa": 84.3, "gap_slope_with_log_volume_eV": -2.04, "least_direct_gap_slope_with_log_volume_eV": -2.07, "hydrostatic_bulk_modulus_GPa": 24.2}, "ground_state": {"method": "r²SCAN", "program": "dft", "energy_above_hull_meV_per_atom": 0, "band_gap_eV": 4.91, "magnetic_order": "none"}, "notes_on_the_results": {"notes": ["With 2% less and more volume (steps of 0.02 in ln V), and the shape and atoms relaxed, the pressure changes by +0.51 and −0.46 GPa, which is a bulk modulus of 24.2 GPa. Each 1% of volume changes a by 0.36%, b by 0.33% and c by 0.26%, and the angles too.", "The r²SCAN gap changes by +40 meV when squeezed and by −41 meV when stretched, so dE/d ln V is −2.04 eV and dE/dP is 84.3 meV per GPa.", "The least direct gap changes by +41 meV when squeezed and by −42 meV when stretched, so its dE/d ln V is −2.07 eV and its dE/dP is 85.8 meV per GPa."]}, "run_times": {"this_property": ["r²SCAN relaxation in a fixed cell, 9 runs (62 atoms, 48 k-points): from 35 s (4 steps) to 99 s (6 steps) on 16 vCPUs, summing to 10 min.", "r²SCAN single point with band energies, 3 runs (62 atoms, 12 k-points, bands at 35 k-points): 14 to 48 s each on 16 vCPUs, summing to 92 s.", "Together these used 3.1 vCPU-hours."]}}